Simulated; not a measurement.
{"formula": "K5TcO4F2", "space_group": "Amm2", "property": "band gap", "method": {"name": "HSE06, without phonons or spin–orbit coupling", "program": "dft", "known_error": "In our one test on a magnet of a 4d or 5d metal HSE06's gap was about 2 eV wider than the measured one, and in 44 magnetic insulators of 3d metals it missed by 0.7 eV on average."}, "notes": ["Whether the gap is direct is judged in the zone of the magnetic cell, which is twice as large as the crystal's primitive cell and folds its bands.", "Excitations within a partly filled d shell can absorb light far below this gap.", "The remaining notes are on the crystal's structure and ground state.", "r²SCAN can choose the wrong magnetic order, or give one to a crystal that really has none."], "values": {"band_gap_eV": 2.65, "gap_type": "indirect", "least_direct_gap_eV": 2.69}, "structure": {"cell": {"a": 7.675, "b": 9.726, "c": 6.283}, "sites": [["K", "2a", 0, 0, 0], ["K", "8f", 0.2589, 0.1879, 0.4878], ["Tc", "2b", 0.5, 0, -0.005], ["O", "4c", 0.3071, 0, 0.1664], ["O", "4e", 0.5, 0.1481, 0.8133], ["F", "4d", 0, 0.2119, 0.7507]], "relaxed_in": "r²SCAN", "starting_structure": "a calculated one from the Alexandria database"}, "ground_state": {"method": "r²SCAN", "program": "dft", "energy_above_hull_meV_per_atom": 5, "band_gap_eV": 1.44, "magnetic_order": "antiferromagnetic"}, "run_times": {"this_property": ["HSE06 single point with band energies (24 atoms, 16 k-points, bands at 4 k-points, spin-polarised): 29 s on 16 vCPUs (AMD EPYC)."]}}